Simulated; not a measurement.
{"step": "NbI5* → NbI4* + I*", "covered_by": "N(CH3)2*, 5 in the cell, or 3.3 a nm²", "face": "NbSi₂(10-12)", "about": "Part of a network of reactions for the thermal atomic layer deposition of NbSi2 on itself. The slab was cut from the crystal at rev-vdW-DF2's lattice (a = 4.810, c = 6.607 Å), and is 7.6 Å thick, with its lowest 52% of atoms held and Si outermost. In rev-vdW-DF2 it had the lowest surface energy, by only 1 to 3%, of 24 endings of 6 low-index faces that aren't polar, each in its smallest cell, at chemical potentials midway between those of the film's equilibria with its two neighbouring solids. In rev-vdW-DF2's tests of this slab with Cl, CO and an adatom, a finer k-mesh than the energies' moved an energy of adsorption by up to 0.006 eV (0.5%), a wider cell (where the site was the same) by 0.01 eV (1.0%), and more held layers by 0.03 eV (2.5%), where the percentages are of those energies' mean size.", "method": "Plane-wave PAW DFT in our DFT code. rev-vdW-DF2 made the structures and vibrations, from starts that learned potentials proposed, and r²SCAN+rVV10, optB88-vdW and RPBE are single points on those structures. optB88-vdW is close kin to rev-vdW-DF2, so their agreement shows little. RPBE has no dispersion, so it binds large fragments too weakly, to the slab and to each other. A star marks what is adsorbed. Energies are electronic, with no zero-point energy unless they say so. PET-MAD ran with D3 dispersion. The slab is Nb27Si60, with its lowest 45 atoms held, in a cell of 1.53 nm² by 25 Å, with a dipole correction. Its k-mesh is 2×2 shifted for structures and 3×3 shifted for energies, which are extrapolated from a Gaussian smearing of 0.2 eV. Each energy had a search for lower electronic states. rev-vdW-DF2's also tested for a magnet, and the other methods have spin only where it found one. In a bond or a structure the slab's atoms are marked (s) and the layer's (l), and z is from the slab's highest atom under the layer alone. Atoms count as bonded within 1.22 times the sum of their covalent radii plus 0.1 Å, and hollows of different stacking aren't told apart. Wavenumbers are with the slab held still, so by the reduced mass the stretch of a bond to one of its atoms is too low, by up to about half where that atom is much the lighter. The layer is held still too, so the stretch of a heavy atom's bond to one of its light atoms can be several times too low. The layer's copies are spectators, and whatever the equation names is added to them. Every structure has that same count, which stay whole on the slab but are arranged anew, and its energy is taken against the layer alone, as its own search arranged it, which needn't be the lowest way. What is added can squeeze the spectators into the rest of a small cell, which can cost more than on a wide face at this coverage. Only a metal atom that is added, bare or in a complex, may bond to spectators, and not if one of its ligands is their like. Any other bond to one counts as another species, and so as another step. Whether such a layer would form, or last at a process's temperature, isn't tested here. Each reactant and product is at its lowest found, in a cell of its own with the whole layer. But NbI5* was sought by landing the free molecule, so a lower form may lie behind a barrier. A path may pass through such a form, and the values still count from the given one.", "the_layer_alone_in_rev-vdW-DF2": {"copies_by_their_bonds": {"N to 1 Nb and 1 Si": 3, "N to 1 Si": 2}}, "search": "The learned potential PET-MAD began 18 scans and 40 guesses with the bonds half made, tried tops in 80 further arrangements of the spectators, and refined the lowest. DFT tried 4 of its lowest paths, and a lower one may exist. Moves between sites, of the spectators too, are taken to be faster than the step.", "known_errors": ["Against 15 barriers of small molecules on Ru, Rh, Ir and NiAl, derived from measurements (three are those of functionals that match molecular beams, one of them RPBE), the mean absolute error was 0.41 eV (46% of the mean size) in rev-vdW-DF2, 0.50 (55%) in r²SCAN+rVV10, 0.35 (39%) in optB88-vdW and 0.16 (18%) in RPBE. On average rev-vdW-DF2 put the 7 from the gas 0.56 eV (77%) too low, the 5 splittings on the surface 0.29 eV (31%) too low and the 3 recombinations 0.28 eV (22%) too high. In rev-vdW-DF2, 29 differences between them of over 0.2 eV (0.87 on average) were 58% off, and 86% had the right sign. So rev-vdW-DF2 missed our pass mark (0.2 eV and 25%, with differences under 50% off and 85% right in sign). RPBE met it. Trends between faces are barely tested. No measured case had a halogen, a precursor or a large ligand, or was on Mo or a silicide.", "In all 26 whole reactions that were checked against tabulated enthalpies (of metal halides, carbonyls and RuO₄), all four methods put the way from the gaseous precursor to the film too far uphill, by a mean 1.6 to 1.9 eV a molecule (47% to 57% of the mean size). Their spread doesn't show this error, and how it's shared among the steps is unknown.", "That check is of clean faces. Among spectators only two values were checked, water's binding among O on Ru and CO's barrier to burning among O on Rh (with 0.44 of a layer, against the measured 0.5), and the mean absolute error was 0.18 eV (20% of the mean size) in rev-vdW-DF2, 0.33 (37%) in r²SCAN+rVV10, 0.18 (21%) in optB88-vdW and 0.27 (30%) in RPBE. These are too few for a pass.", "A lower arrangement may exist. A fragment that is no step's reactant has seldom had such a start.", "Of 161 random states and tops on covered faces, a search twice as long from another seed found one lower by over 0.1 eV for 29 (18%), by 1.12 eV at most, and only a higher one for 25. It found one for 1 of the 2 that had none.", "In 14 random cases with no spin in the narrower cells, VASP's r²SCAN+rVV10 gave the saddles' heights over their two ends within 0.008 eV of this program's on average (1.0% of their mean size), and 0.04 eV at worst."], "outcome": "The top is a saddle that was converged on DFT's forces, with a negative curvature along its mode. DFT relaxations from its two sides gave the structures before and after it. Those could stop at 0.05 eV/Å, so either may be a shelf and no true minimum.", "top_above_the_reactants_eV": {"covered": {"rev-vdW-DF2": 0.99, "r²SCAN+rVV10": 0.85, "optB88-vdW": 0.94, "RPBE": 0.8, "range": "0.19 eV, 21% of their mean size (0.14 eV without RPBE)"}}, "top_above_the_free_molecule_eV": {"covered": {"rev-vdW-DF2": -1.69, "r²SCAN+rVV10": -2.04, "optB88-vdW": -1.63, "RPBE": 1.61, "range": "3.65 eV, 209% of their mean size (0.41 eV without RPBE)", "signs": "differ, but only by RPBE's"}, "clean": {"rev-vdW-DF2": -3.48, "r²SCAN+rVV10": -3.56, "optB88-vdW": -3.24, "RPBE": -1.24}}, "rise_of_the_top_from_the_clean_face_eV": {"rev-vdW-DF2": 1.79, "r²SCAN+rVV10": 1.53, "optB88-vdW": 1.61, "RPBE": 2.86, "range": "1.33 eV, 68% of their mean size (0.26 eV without RPBE)", "signs": "agree"}, "entrance": "PET-MAD pressed the molecule through the layer onto the slab and lifted it off in several ways, and DFT relaxed only the highest point of the lowest one or two, with the height of its centre held and springs that keep its bonds from stretching far, which can raise it. A point whose layer then moved by over 0.8 Å is passed over, so the easiest way in may be lower. It lay 4.0 Å from the slab, and at -0.49 eV against the free molecule in rev-vdW-DF2. So no clear barrier over the gas was seen, but the potential may hide one further in. The layer moved by up to 0.3 Å in that relaxation, so a point further in may lie higher.", "rates": {"about": "By transition-state theory, at kT/h over the highest in free energy of the top and the two sides, with no tunnelling, diffusion or count of equivalent paths. Where two fragments meet, a constant is per site, and is to be multiplied by both coverages. The adsorbate's atoms vibrate harmonically on a rigid slab, with imaginary modes and those under 50 cm⁻¹ raised to that, which understates the entropy of what is loosely bound. They leave out the layer's own vibrations and the entropy of its arrangements. The products apart have no energy here, so no rise to them is counted.", "°C": [200, 300, 400], "forward": {"rev-vdW-DF2_zero_point_change_to_the_top_eV": -0.01, "rev-vdW-DF2_prefactor_over_the_top_at_300_°C_per_s": "2.9e+12", "log10_rate_constant_per_s": {"rev-vdW-DF2": [2.0, 3.9, 5.1], "r²SCAN+rVV10": [3.5, 5.0, 6.1], "optB88-vdW": [2.5, 4.2, 5.4], "RPBE": [4.0, 5.5, 6.5], "range": [2.0, 1.6, 1.4], "range_without_RPBE": [1.5, 1.1, 1.0]}}, "from_the_gas": {"about": "Of an ideal gas that is trapped at every collision, and then either leaves or takes this step, on 15 sites a nm². It assumes a free way to where the path begins, which may be a ready hole in the layer, so the real chance may be orders of magnitude lower.", "collisions_per_site_and_s_at_10_Pa": [3000.0, 2700.0, 2500.0], "log10_chance_per_collision_if_the_way_in_is_free": {"rev-vdW-DF2": [0.0, 0.0, 0.0], "r²SCAN+rVV10": [0.0, 0.0, 0.0], "optB88-vdW": [0.0, 0.0, 0.0], "RPBE": [-24.0, -20.8, -18.5], "range": [24.0, 20.8, 18.5], "range_without_RPBE": [0.0, 0.0, 0.0]}}}, "in_rev-vdW-DF2": {"apart": {"NbI5*": "Nb to 1 Nb and 3 Si; I to 1 Nb and 1 Si (×2); I to 1 Si"}, "along_the_path": {"before": {"eV_against_the_top_on_the_structures_mesh": -0.16, "parting_Nb1–I6_Å": 2.95, "bonded": "Nb to 1 Nb and 3 Si; I to 2 Nb and 2 Si (×2); I to 1 Si"}, "top": {"eV_against_the_top_on_the_structures_mesh": 0.0, "parting_Nb1–I6_Å": 3.59, "bonded": "Nb to 1 Nb and 3 Si; I to 2 Nb and 2 Si; I to 1 Si; I to 2 Nb and 1 Si"}, "after": {"eV_against_the_top_on_the_structures_mesh": -0.08, "parting_Nb1–I6_Å": 4.25, "bonded": "Nb to 1 Nb and 3 Si; I to 2 Nb and 1 Si; I to 1 Nb and 1 Si"}}, "at_the_top": {"bonds_to_the_slab_Å": {"Nb1–Si(s)": [2.5, 2.64, 2.71], "Nb1–Nb(s)": [3.27], "I2–Nb(s)": [2.9, 3.1], "I2–Si(s)": [3.02, 3.13], "I4–Si(s)": [3.07], "I6–Si(s)": [2.66], "I6–Nb(s)": [2.93, 3.49]}, "own_bonds_Å": {"Nb1–I2": 2.96, "Nb1–I3": 2.9, "Nb1–I4": 2.89, "Nb1–I5": 2.85}, "bader_charge_e": -0.87, "bader_charges_e": {"Nb1": 1.14, "I2": -0.36, "I3": -0.44, "I4": -0.41, "I5": -0.49, "I6": -0.31}, "work_function_eV": {"the_layer_alone": 3.5, "with_it": 4.36}, "wavenumbers_cm-1": "9 32 43 52 57 62 70 72 74 90 96 102 106 120 125 167 176 220", "to_the_nearest_spectators_Å": ["I6–H(l) 2.79", "I4–H(l) 2.81", "I2–H(l) 2.84"], "structure_Å": "Nb1 0.00 0.00 1.16; I2 2.81 0.91 0.90; I3 -2.80 -0.17 1.88; I4 0.19 2.32 2.88; I5 0.67 -1.30 3.61; I6 -0.42 -3.57 1.12; Nb(s) 1.18 0.93 -1.75; Si(s) -1.24 -0.22 -1.00; Si(s) 1.54 -1.40 -0.58; Si(s) -0.46 2.26 -0.12; Nb(s) 4.12 -0.25 -1.41; Si(s) 5.06 2.21 -0.84; Nb(s) -2.06 -2.70 -1.83; Nb(s) 0.91 -3.88 -1.47; Si(s) -1.49 -5.02 -0.84; H(l) -2.57 -3.57 2.91; H(l) -2.30 3.28 1.99; H(l) 3.42 -1.84 1.23"}}, "notes": ["In RPBE the reactant lies above the free molecule at this structure, so barriers and rates from that state mean little there."], "doubts": ["Some of these results are doubtful; see the notes after them."], "notes_on_the_results": {"doubts": ["In rev-vdW-DF2 3 of 6 starts of NbI5* on the clean face didn't stay as they were. The lowest of those became NbI3* + 2 I*, 0.77 eV below the given state, which may be short-lived.", "On PET-MAD 36 of 112 starts of NbI5* on the clean face broke up, so it may split as it lands. Its state is only the lowest that stayed whole.", "On a rigid slab the saddle has no imaginary mode, so its lowest one is left out of the rates.", "The top, with the layer, moves an atom of the slab by about 1.25 Å, so it doesn't simply lie on the face as that was cut."]}, "run_times": ["a search for a fragment's layers with the learned potential PET-MAD (195 atoms): 8,173 s on 16 vCPUs (AMD EPYC).", "anneals by molecular dynamics, and relaxations with a learned potential, and not DFT (132 atoms): 112 s on one shared H100.", "relaxations with a learned potential, and not DFT (132 atoms): 1 s on one shared H100.", "rev-vdW-DF2 relaxation of a slab in our DFT code, 5 runs (132 atoms): 189 to 806 s each on 16 vCPUs (AMD EPYC, Intel Xeon).", "rev-vdW-DF2 single point on a slab in our DFT code, with a search for lower electronic states, 3 runs (132 to 138 atoms): 56 to 583 s each on 16 vCPUs (AMD EPYC, Intel Xeon).", "a search for a fragment's poses with the learned potential PET-MAD (93 atoms): 840 s on 16 vCPUs (AMD EPYC).", "a search for a step's saddles with the learned potential PET-MAD, 2 runs (93 to 138 atoms): 504 to 2,442 s each on 16 vCPUs (AMD EPYC, Intel Xeon).", "a search for a fragment's poses among spectators with the learned potential PET-MAD (138 atoms): 1,665 s on 16 vCPUs (AMD EPYC).", "rev-vdW-DF2 search for a saddle and its ends in our DFT code, with the learned potential PET-MAD choosing the steps (138 atoms): 5,750 s on 16 vCPUs (Intel Xeon).", "r²SCAN+rVV10 single point on a slab in our DFT code, with a search for lower electronic states, 2 runs (132 to 138 atoms): 206 to 257 s each on 16 vCPUs (AMD EPYC, Intel Xeon).", "optB88-vdW single point on a slab in our DFT code, with a search for lower electronic states, 2 runs (132 to 138 atoms): 99 to 257 s each on 16 vCPUs (AMD EPYC, Intel Xeon).", "RPBE single point on a slab in our DFT code, with a search for lower electronic states, 2 runs (132 to 138 atoms): 64 to 243 s each on 16 vCPUs (AMD EPYC, Intel Xeon).", "rev-vdW-DF2 force constants of an adsorbate by finite differences in our DFT code (138 atoms): 752 s on 16 vCPUs (Intel Xeon)."]}